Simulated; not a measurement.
{"material": "amorphous Al₇₉La₁₄B₇ oxynitride with 10% N", "nominal_atomic_percent": {"Al": 32.53, "B": 2.88, "La": 5.76, "N": 5.88, "O": 52.94}, "how_its_cells_were_made": "The learned potential PET-MAD-S 1.6 cooled 6 melts of about 102 atoms (starting temperature 3200 to 3700 K) at 89 to 100 K/ps, with its pressure corrected to DFT's, to 45% of their starting temperature, and then to 300 K in a few ps. VASP, in r²SCAN+rVV10 without spin, then relaxed each glass's atoms and volume at 0 K. Springs kept the hot anions from pairing. So fast a quench leaves more disorder than a real glass has, and the composition may really crystallise or unmix.", "caution": "Some of these results are doubtful; see the notes after them.", "cells": 6, "density": {"method": "The volume that VASP's r²SCAN+rVV10 gave after the learned potential's quench.", "known_error": "It was 4% from the measured density (root mean square) in 45 oxide glasses and dense films.", "g_per_cm3": 3.68}, "thermal_conductivity": {"method": "Calculated by the harmonic theory of Allen and Feldman, in r²SCAN+rVV10 without spin, by our plane-wave PAW DFT code. That relaxed each cell's atoms again at its volume, to 0.003 eV/Å, and found its force constants by perturbation theory, at 500 eV and Γ. They were interpolated to 4×4×4 wavevectors, with the long-ranged forces of the Born charges. A mode's diffusivity sums its couplings to the others by the heat flux, and we gave that sum's delta function a Gaussian's standard deviation of 1.4 meV, which is four spacings of the lower half of the modes. The modes have Bose–Einstein statistics, and the structure is frozen at every temperature. Anharmonicity, the long free paths of sound waves, any electrons' heat and a film's interfaces are left out.", "known_error": "It usually reads low, and it failed its check on films. For about 55 bulk oxide glasses at room temperature, it gave a median 0.8 of the measured value, and 0.65 to 1.1 for eight in ten. About a quarter of those were measured as diffusivities, which we multiplied by our own heat capacities. For 19 oxide and nitride films the median was 0.8 too, but that range was 0.5 to 1.6, and it predicted the changes between one laboratory's films no better than assuming none. In–Zn and In–Ga–Zn oxides read 0.45 to 0.75, and no oxide of Hf or Zr could be checked. Other temperatures are nearly unchecked, and the cold values can be much lower still, as Si₃N₄'s was at 100 K.", "numerical_tests": "In tests on three to fourteen oxide cells each, other k-points, a higher cutoff or HSE06 moved the value at 300 K by under 2%. Twice the atoms moved Al₂O₃'s by 2%, and SiO₂'s by −1 ± 8%. VASP's force constants, with our own sum, agreed within 3% in two cells.", "at_300_k_w_per_m_k": 1.08, "its_standard_error_over_the_cells": 0.02, "by_cell_at_300_k_w_per_m_k": {"1": 1.06, "2": 1.09, "3": 1.08, "4": 1.1, "5": 1.16, "6": 1.02}, "thermal_diffusivity_at_300_k_mm2_per_s": 0.472, "by_temperature_w_per_m_k": {"100 K": 0.437, "150 K": 0.675, "200 K": 0.855, "250 K": 0.987, "300 K": 1.08, "400 K": 1.21, "500 K": 1.28, "600 K": 1.32}}, "minimum_thermal_conductivity": {"method": "Cahill and Pohl's formula, for comparison, with the speeds of sound from Voigt's averages of VASP's r²SCAN+rVV10 elastic constants. For those a learned potential proposed how the ions follow a strain.", "known_error": "For about 75 oxides and nitrides, the value at 300 K was a median 1.0 times the measured one, and 0.7 to 1.6 for eight in ten. Such cells' Young's moduli average about a fifth under the measured ones, so the speeds are probably a tenth low.", "longitudinal_and_transverse_speeds_km_per_s": [6.74, 3.63], "at_300_k_w_per_m_k": 1.2, "at_high_temperature_w_per_m_k": 1.5}, "thermodynamics": {"method": "Our harmonic sums over the same r²SCAN+rVV10 modes of our DFT code, at constant volume.", "known_error": "They weren't checked against measurements. They leave out anharmonicity, expansion, the glass transition and the configurational entropy.", "heat_capacity_j_per_g_k": {"100 K": 0.206, "150 K": 0.339, "200 K": 0.454, "250 K": 0.548, "300 K": 0.623, "400 K": 0.727, "500 K": 0.791, "600 K": 0.831}, "vibrational_entropy_at_300_k_j_per_k_and_mole_of_atoms": 14.8, "zero_point_energy_mev_per_atom": 88.7}, "vibrations": {"method": "Our sums over the same harmonic r²SCAN+rVV10 modes and Allen–Feldman diffusivities of our DFT code, with the cells pooled. A participation ratio is 1 where all atoms share a mode's energy equally.", "known_error": "They weren't checked against measurements. In four cells of various glasses, VASP's wavenumbers agreed within about 5 cm⁻¹ (root mean square). So small a cell describes the lowest band poorly, and overstates a localised mode's participation ratio.", "columns": ["per cent of the modes", "their mean diffusivity in mm²/s", "per cent of the conductivity at 300 K", "their mean participation ratio at Γ", "per cent of the infrared intensity at Γ, by the Born charges of every cell"], "by_wavenumber_per_cm": {"0 to 100": [4.8, 0.703, 10.7, 0.11, 0.9], "100 to 200": [12.2, 0.553, 20.8, 0.37, 3.3], "200 to 300": [14.6, 0.562, 23.4, 0.48, 5.5], "300 to 400": [14.0, 0.522, 18.8, 0.47, 8.8], "400 to 500": [11.4, 0.443, 11.2, 0.44, 10.1], "500 to 600": [10.2, 0.338, 6.4, 0.37, 12.4], "600 to 700": [10.2, 0.263, 4.1, 0.32, 16.9], "700 to 800": [9.3, 0.223, 2.5, 0.24, 17.6], "800 to 900": [7.5, 0.23, 1.6, 0.18, 11.3], "900 to 1000": [3.3, 0.161, 0.4, 0.08, 4.4], "1000 to 1100": [0.7, 0.047, 0.0, 0.03, 0.8], "1100 to 1200": [0.7, 0.05, 0.0, 0.03, 2.1], "1200 to 1300": [0.3, 0.033, 0.0, 0.02, 1.0], "1300 to 1400": [0.5, 0.054, 0.0, 0.02, 2.7], "1400 to 1500": [0.2, 0.092, 0.0, 0.02, 1.0], "1500 to 1600": [0.1, 0.055, 0.0, 0.02, 0.3], "1800 to 1900": [0.1, 0.025, 0.0, 0.02, 0.7]}}, "dielectric_response": {"method": "Perturbation theory in r²SCAN+rVV10 by our DFT code, on a shifted 2×2×2 mesh, with the ions' part from the harmonic modes at Γ. One soft mode can dominate that part in a cell, so these are medians over every cell.", "known_error": "These weren't themselves checked against measurements. In 356 oxide cells both constants were a median 2% above those of a method in VASP, whose static constant erred by about 25% against measured oxides. That one was 1.6 to 1.8 times too high for five of nine films with much La or Zr, and only 0.4 to 0.6 of the four highest measured constants, those of Nb₂O₅, SrTa₂O₆, LaLuO₃ and a bismuth borate.", "electronic_dielectric_constant": 3.14, "static_dielectric_constant": 11.0, "mean_born_charges_e": {"Al": 2.71, "B": 2.03, "La": 3.93, "N": -2.18, "O": -1.96}}, "notes_on_the_results": {"caution": ["In these cells, as last relaxed in r²SCAN+rVV10 by our DFT code, boron has only two neighbours within 2 Å at 2 of 18 sites. The learned potential's fast quench often leaves such atoms, which a real glass needn't have. In r²SCAN+rVV10, cells with them typically have a harmonic mode at 1,800 to 2,100 cm⁻¹, which cells without them lack."]}, "run_times": ["r²SCAN+rVV10 relaxation, perturbation theory with a field and Allen–Feldman sums in our DFT code, 6 runs (102 atoms): 321 to 407 s each on 16 vCPUs (AMD EPYC)."]}